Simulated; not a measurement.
{"formula": "VMo2S4", "space_group": "C2/m", "property": "band gap and magnetic moments under pressure", "method": {"name": "r²SCAN, from cells of slightly less and more volume with the shape and atoms relaxed, at 0 K", "program": "dft", "known_error": "In our tests of r²SCAN on nine mostly stiff crystals without moments, the gap's dE/d ln V was on average 1.0 eV from the measured one and its dE/dP 7 meV per GPa, though a soft crystal's error per GPa can be many times that, and those tests say nothing of a magnet's slopes."}, "notes": ["The remaining notes are on the crystal's structure and ground state.", "r²SCAN can choose the wrong magnetic order, or give one to a crystal that really has none."], "caution": "The crystal's structure or ground state is in some doubt; see the notes after the results.", "structure": {"cell": {"a": 13.027, "b": 3.256, "c": 5.961, "beta": 113.74}, "sites": [["V", "2a", 0, 0, 0], ["Mo", "4i", 0.2571, 0, 0.3153], ["S", "4i", 0.1087, 0, 0.4484], ["S", "4i", 0.3616, 0, 0.0229]], "relaxed_in": "r²SCAN", "starting_structure": "a measured one from the Crystallography Open Database"}, "values": {"gap_slope_with_pressure_meV_per_GPa": -29.3, "gap_slope_with_log_volume_eV": 2.8, "least_direct_gap_slope_with_log_volume_eV": 1.62, "log_moment_slope_with_log_volume": 1.99, "hydrostatic_bulk_modulus_GPa": 95.5}, "ground_state": {"method": "r²SCAN", "program": "dft", "energy_above_hull_meV_per_atom": 21, "band_gap_eV": 0.09, "magnetic_order": "antiferromagnetic"}, "notes_on_the_results": {"notes": ["With 1% less and more volume (steps of 0.01 in ln V), and the shape and atoms relaxed, in the same magnetic order, the pressure changes by +0.98 and −0.93 GPa, which is a bulk modulus of 95.5 GPa. Each 1% of volume changes a by 0.41%, b by 0.37% and c by 0.20%, and the angles too.", "The r²SCAN gap changes by −27 meV when squeezed and by +29 meV when stretched, so dE/d ln V is 2.80 eV and dE/dP is −29.3 meV per GPa.", "The least direct gap changes by −15 meV when squeezed and by +17 meV when stretched, so its dE/d ln V is 1.62 eV and its dE/dP is −17.0 meV per GPa.", "The integral of the spin density's size, which is 0.56 μB per atom, changes by −2.01% when squeezed and by +1.97% when stretched, so d ln m/d ln V is 1.99.", "The remaining notes are on the crystal's structure and ground state.", "In its magnetic order, a distortion strains the crystal by up to 0.2%, which is averaged out in the structure that is given.", "Calculated moments can open a gap as narrow as this crystal's in one that is really a metal, as r²SCAN's do in TaSe₂, though a real gap may also be wider."]}, "run_times": {"this_property": ["r²SCAN relaxation in a fixed cell, 11 runs (14 atoms, 210 k-points, spin-polarised): from 16 s (1 step) to 47 s (6 steps) on 16 vCPUs (AMD EPYC), summing to 5.6 min.", "r²SCAN single point with band energies, 3 runs (14 atoms, 210 k-points, spin-polarised): from 27 s (bands at 262 k-points) to 32 s (bands at 316 k-points) on 16 vCPUs (AMD EPYC), summing to 87 s.", "Together these used 1.9 vCPU-hours."]}}